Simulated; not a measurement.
{"formula": "Ba2MgAu4Si3", "space_group": "P-4m2", "property": "Bader charges", "method": {"name": "r²SCAN, with Bader's analysis of the density", "program": "our DFT code", "known_error": "In our tests on over 100 crystals, our DFT code's and VASP's mean charges of an element differed by 0.01 e in the median, and by about 0.3 e at most, in perchlorates, where our DFT code's match a calculation with all the electrons."}, "notes": ["Sites are numbered by element in the order of the structure's list, and are given only where an element's atoms differ by 0.05 e or more.", "A Bader charge is not an oxidation state: in a salt it's usually smaller, and in an alloy it also counts how the atoms share the space.", "Our own script averages the atoms' charges, and gives any maximum of the density on a bond between two like atoms of a non-metal or metalloid to those atoms.", "Electrons between the atoms, as in an electride, count as an atom's unless the density has a maximum there.", "The values leave out spin–orbit coupling."], "structure": {"cell": {"a": 4.555, "c": 10.559}, "sites": [["Ba", "2g", 0, 0.5, 0.2561], ["Mg", "1a", 0, 0, 0], ["Au", "1c", 0.5, 0.5, 0.5], ["Au", "1d", 0, 0, 0.5], ["Au", "2g", 0, 0.5, 0.8681], ["Si", "1b", 0.5, 0.5, 0], ["Si", "2g", 0, 0.5, 0.6232]], "relaxed_in": "r²SCAN", "starting_structure": "a calculated one from the Alexandria database"}, "values": {"mean_charges_e": {"Ba": 1.27, "Mg": 1.52, "Au": -1.14, "Si": 0.16}, "charges_of_unlike_sites_e": {"Au1": -0.79, "Au2": -0.79, "Au3": -1.49, "Si1": -0.04, "Si2": 0.26}, "mean_basin_volumes_Å3": {"Ba": 24.6, "Mg": 6.8, "Au": 27.1, "Si": 18.2}}, "ground_state": {"method": "r²SCAN", "program": "our DFT code", "energy_above_hull_meV_per_atom": 67, "magnetic_order": "none"}, "run_times": {"this_property": ["Our DFT code, r²SCAN single point with Bader charges (10 atoms, 384 k-points): 37 s on 4 vCPUs (AMD EPYC)."]}}